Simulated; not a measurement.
{"fragment": "HF", "formula": "HF", "covered_by": "F*, 24 in the cell, or 17.7 a nm²", "face": "Mo₃Si(110)", "about": "Part of a network of reactions for the thermal atomic layer deposition of Mo3Si on itself. The slab was cut from the crystal at rev-vdW-DF2's lattice (a = 4.891 Å), and is 6.7 Å thick, with its lowest 44% of atoms held and Si outermost. In rev-vdW-DF2 it had the lowest surface energy of 15 endings of 5 low-index faces that aren't polar, each in its smallest cell, at chemical potentials midway between those of the film's equilibria with its two neighbouring solids. In rev-vdW-DF2's tests of this slab with Cl, CO and an adatom, a finer k-mesh than the energies' moved an energy of adsorption by up to 0.008 eV (0.5%), a wider cell (where the site was the same) by 0.005 eV (0.3%), and more held layers by 0.05 eV (3.1%), where the percentages are of those energies' mean size.", "method": "Plane-wave PAW DFT in our DFT code. rev-vdW-DF2 made the structures and vibrations, from starts that learned potentials proposed, and r²SCAN+rVV10, optB88-vdW and RPBE are single points on those structures. optB88-vdW is close kin to rev-vdW-DF2, so their agreement shows little. RPBE has no dispersion, so it binds large fragments too weakly, to the slab and to each other. A star marks what is adsorbed. Energies are electronic, with no zero-point energy unless they say so. PET-MAD ran with D3 dispersion. The slab is Mo48Si24, with its lowest 32 atoms held, in a cell of 1.35 nm² by 25 Å, with a dipole correction. Its k-mesh is 2×2 shifted for structures and 3×3 shifted for energies, which are extrapolated from a Gaussian smearing of 0.2 eV. Each energy had a search for lower electronic states. rev-vdW-DF2's also tested for a magnet, and the other methods have spin only where it found one. In a bond or a structure the slab's atoms are marked (s) and the layer's (l), and z is from the slab's highest atom under the layer alone. Atoms count as bonded within 1.22 times the sum of their covalent radii plus 0.1 Å, and hollows of different stacking aren't told apart. Wavenumbers are with the slab held still, so by the reduced mass the stretch of a bond to one of its atoms is too low, by up to about half where that atom is much the lighter. The layer is held still too, so the stretch of a heavy atom's bond to one of its light atoms can be several times too low. The layer's copies are spectators, and whatever the equation names is added to them. Every structure has that same count, which stay whole on the slab but are arranged anew, and its energy is taken against the layer alone, as its own search arranged it, which needn't be the lowest way. What is added can squeeze the spectators into the rest of a small cell, which can cost more than on a wide face at this coverage. Only a metal atom that is added, bare or in a complex, may bond to spectators, and not if one of its ligands is their like. Any other bond to one counts as another species, and so as another step. Whether such a layer would form, or last at a process's temperature, isn't tested here.", "the_layer_alone_in_rev-vdW-DF2": {"copies_by_their_bonds": {"F to 1 Mo and 1 Si": 16, "F to 1 Si": 8}, "it_rebuilds_the_face": "It moves atoms of the slab by up to about 0.9 Å."}, "known_errors": ["Against 9 binding energies of H, O and small molecules on Ru, Rh and Ir, derived from measurements, the mean absolute error was 0.33 eV (29% of the mean size) in rev-vdW-DF2, 0.49 (43%) in r²SCAN+rVV10, 0.33 (29%) in optB88-vdW and 0.29 (25%) in RPBE. In rev-vdW-DF2, all of them were too strong. RPBE's error is mostly that of NH₃ and two alkanes, which it binds too weakly or not at all. In rev-vdW-DF2, 7 differences between them of over 0.2 eV (0.61 on average) were 25% off, and 100% had the right sign. So rev-vdW-DF2 missed our pass mark (0.2 eV and 25%, with differences under 50% off and 85% right in sign). Trends between faces are barely tested. No measured case had a halogen, a precursor or a large ligand, or was on Mo or a compound.", "That check is of clean faces. Among spectators only two values were checked, water's binding among O on Ru and CO's barrier to burning among O on Rh (with 0.44 of a layer, against the measured 0.5), and the mean absolute error was 0.18 eV (20% of the mean size) in rev-vdW-DF2, 0.33 (37%) in r²SCAN+rVV10, 0.18 (21%) in optB88-vdW and 0.27 (30%) in RPBE. These are too few for a pass.", "A lower arrangement may exist. A fragment that is no step's reactant has seldom had such a start.", "Of 161 random states and tops on covered faces, a search twice as long from another seed found one lower by over 0.1 eV for 29 (18%), by 1.12 eV at most, and only a higher one for 25. It found one for 1 of the 2 that had none.", "In 14 random cases with no spin in the narrower cells, VASP's r²SCAN+rVV10 gave the saddles' heights over their two ends within 0.008 eV of this program's on average (1.0% of their mean size), and 0.04 eV at worst."], "search": "The learned potential PET-MAD relaxed 120 starts, and then 64 changes to the lowest. Some were set aside, as one of the slab's atoms left its site (46 starts); it broke up (1 start). Another learned potential relaxed the lowest again. DFT relaxed 4 of the proposed structures.", "reaction": "HF(g) → HF*", "its_energy_eV": {"covered": {"rev-vdW-DF2": -0.17, "r²SCAN+rVV10": -0.22, "optB88-vdW": -0.21, "RPBE": -0.04, "range": "0.18 eV, 112% of their mean size (0.05 eV without RPBE)", "signs": "agree"}, "clean": {"rev-vdW-DF2": -0.25, "r²SCAN+rVV10": -0.31, "optB88-vdW": -0.26, "RPBE": -0.01}}, "rise_from_the_clean_face_eV": {"rev-vdW-DF2": 0.07, "r²SCAN+rVV10": 0.09, "optB88-vdW": 0.04, "RPBE": -0.02, "range": "0.11 eV, of values near zero (0.05 eV without RPBE)", "signs": "too near zero to tell"}, "in_rev-vdW-DF2": {"bonded": "it lies clear of the slab", "bonded_on_the_clean_face": "no bond to the slab", "bonds_to_the_slab_Å": "none, and the nearest contact is 3.55 Å", "own_bonds_Å": {"F1–H2": 0.94}, "bader_charge_e": -0.0, "bader_charges_e": {"F1": -0.71, "H2": 0.7}, "work_function_eV": {"the_layer_alone": 6.38, "with_it": 6.69}, "wavenumbers_cm-1": "27 42 97 303 356 3858", "to_the_nearest_spectators_Å": ["H2–F(l) 1.96", "H2–F(l) 2.80", "F1–F(l) 3.02"], "structure_Å": "F1 0.00 0.00 3.29; H2 0.53 0.61 2.81; F(l) 1.46 1.50 1.33; F(l) -0.75 2.59 1.31; F(l) -0.97 0.31 0.44"}, "notes_on_the_results": {"doubts": ["HF*, with the layer, moves an atom of the slab by about 0.94 Å, so it doesn't simply lie on the face as that was cut."]}, "run_times": ["a search for a fragment's layers with the learned potential PET-MAD (104 atoms): 5,550 s on 16 vCPUs (AMD EPYC).", "anneals by molecular dynamics, and relaxations with a learned potential, and not DFT (96 atoms): 98 s on one shared H100.", "relaxations with a learned potential, and not DFT, 2 runs (96 to 98 atoms): 2 s each on one shared H100.", "rev-vdW-DF2 relaxation of a slab in our DFT code, 8 runs (96 to 98 atoms): 118 to 292 s each on 16 vCPUs (AMD EPYC, Intel Xeon).", "rev-vdW-DF2 single point on a slab in our DFT code, with a search for lower electronic states, 4 runs (96 to 98 atoms): 72 to 603 s each on 16 vCPUs (AMD EPYC, Intel Xeon).", "a search for a fragment's poses with the learned potential PET-MAD (74 atoms): 252 s on 16 vCPUs (AMD EPYC).", "a search for a fragment's poses among spectators with the learned potential PET-MAD (98 atoms): 1,139 s on 16 vCPUs (Intel Xeon).", "r²SCAN+rVV10 single point on a slab in our DFT code, with a search for lower electronic states, 2 runs (96 to 98 atoms): 349 to 394 s each on 16 vCPUs (Intel Xeon).", "optB88-vdW single point on a slab in our DFT code, with a search for lower electronic states, 2 runs (96 to 98 atoms): 58 to 74 s each on 16 vCPUs (AMD EPYC, Intel Xeon).", "RPBE single point on a slab in our DFT code, with a search for lower electronic states, 2 runs (96 to 98 atoms): 52 to 158 s each on 16 vCPUs (AMD EPYC, Intel Xeon).", "rev-vdW-DF2 force constants of an adsorbate by finite differences in our DFT code (98 atoms): 486 s on 16 vCPUs (Intel Xeon)."]}